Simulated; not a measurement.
{"formula": "BaPdGe3", "space_group": "Cmcm", "property": "Bader charges", "method": {"name": "r²SCAN, with Bader's analysis of the density", "program": "our DFT code", "known_error": "In our tests on over 100 crystals, our DFT code's and VASP's mean charges of an element differed by 0.01 e in the median, and by about 0.3 e at most, in perchlorates, where our DFT code's match a calculation with all the electrons."}, "notes": ["Sites are numbered by element in the order of the structure's list, and are given only where an element's atoms differ by 0.05 e or more.", "A Bader charge is not an oxidation state: in a salt it's usually smaller, and in an alloy it also counts how the atoms share the space.", "Our own script averages the atoms' charges, and gives any maximum of the density on a bond between two like atoms of a non-metal or metalloid to those atoms.", "Electrons between the atoms, as in an electride, count as an atom's unless the density has a maximum there."], "caution": "The crystal's structure or ground state is in some doubt; see the notes after the results.", "structure": {"cell": {"a": 6.482, "b": 10.373, "c": 6.496}, "sites": [["Ba", "4c", 0, 0.2442, 0.25], ["Pd", "4c", 0, 0.6185, 0.25], ["Ge", "4c", 0, 0.8707, 0.25], ["Ge", "8e", 0.2633, 0, 0]], "relaxed_in": "r²SCAN", "starting_structure": "a calculated one from the Alexandria database"}, "values": {"mean_charges_e": {"Ba": 1.27, "Pd": -0.7, "Ge": -0.19}, "charges_of_unlike_sites_e": {"Ge1": -0.32, "Ge2": -0.12}, "mean_basin_volumes_Å3": {"Ba": 24.9, "Pd": 21.7, "Ge": 20.8}}, "ground_state": {"method": "r²SCAN", "program": "our DFT code", "energy_above_hull_meV_per_atom": 24, "magnetic_order": "none"}, "notes_on_the_results": {"notes": ["The remaining notes are on the crystal's structure and ground state.", "The crystal lies 24 meV per atom above another structure of this formula, one from the Materials Project in space group I4mm."]}, "run_times": {"this_property": ["Our DFT code, r²SCAN single point with Bader charges (10 atoms, 384 k-points): 40 s on 4 vCPUs (AMD EPYC)."]}}